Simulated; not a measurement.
{"formula": "Li2CoP2O7", "space_group": "C2/c", "property": "relaxed structure and formation energy", "method": {"name": "r²SCAN+U (U = 2.3 eV on Co)", "program": "dft", "known_error": "On oxides and halides with a U in our tests, it missed measured formation enthalpies by 0.03 eV per atom and volumes by 1% on average. Its competing phases and elements may have used any of our builds. Put on one zero, their energies agreed within 0.13 meV per atom in nine of ten, but about one magnetic run in fifty ended in another state."}, "notes": ["A learned potential took the relaxation's first steps, and DFT finished it. No distortion of lower symmetry was looked for, except any that an order of spins or orbitals brings, so the crystal may be unstable against one.", "The hull is built from a list of measured and predicted phases of these elements, in the same method. Most of those were relaxed by a learned potential and then loosely by DFT, which in a few left the potential's cell as it was.", "The energies of the metals with a U, and of O₂, F₂ and Cl₂, each have a shift that is fitted to measured formation enthalpies.", "A label such as O1 counts that element's sites, in the structure's order.", "The formation energy is relative to bcc Li, Co's fitted energy, black P (measured enthalpies usually start from red P or else from white P, which lies higher) and O₂'s fitted energy.", "In our tests on oxides, the gap in r²SCAN with a U missed measured ones by 0.5 eV on average, and was about as often too wide as too narrow.", "r²SCAN+U can choose the wrong magnetic order, or give one to a crystal that really has none."], "caution": "Some of these results are doubtful; see the notes after them.", "structure": {"cell": {"a": 15.334, "b": 4.902, "c": 8.765, "beta": 114.58}, "sites": [["Li", "8f", 0.1894, 0.1417, 0.0509], ["Co", "4a", 0, 0, 0], ["P", "8f", 0.1025, 0.3686, 0.313], ["O", "4e", 0, 0.5279, 0.25], ["O", "8f", 0.1004, 0.1525, 0.4373], ["O", "8f", 0.1044, 0.2339, 0.1569], ["O", "8f", 0.1783, 0.4189, 0.8872]], "relaxed_in": "r²SCAN+U (U = 2.3 eV on Co)", "before_relaxation": {"source": "a calculated one from the Materials Project", "space_group": "C2/c", "cell": {"a": 15.536, "b": 4.992, "c": 8.843, "beta": 114.79}, "sites": [["Li", "8f", 0.1897, 0.1403, 0.0525], ["Co", "4a", 0, 0, 0], ["P", "8f", 0.1021, 0.3649, 0.3151], ["O", "4e", 0, 0.5233, 0.25], ["O", "8f", 0.1001, 0.1537, 0.4412], ["O", "8f", 0.1045, 0.2264, 0.1606], ["O", "8f", 0.1776, 0.424, 0.8888]]}}, "values": {"formation_energy_eV_per_atom": -2.375, "energy_above_hull_meV_per_atom": 25, "band_gap_eV": 3.65, "gap_is_direct": true, "least_direct_gap_eV": 3.65, "density_g_per_cm3": 2.74, "volume_Å3_per_atom": 12.48, "magnetic_order": "antiferromagnetic", "kind_of_order_is_decided_in_this_method": true, "net_moment_μB_per_formula_unit": 0.0, "dimensions_of_bonding": 3, "is_polar": false, "nearest_neighbours_Å": {"P–O": 1.49, "Li–O": 1.89, "Co–O": 1.98}, "neighbours": {"Li": "4 O at 1.89 to 1.95 Å [LiO₄, with angles of 87 to 139°]", "Co": "4 O at 1.98 Å [CoO₄ square, angles 85 to 95°]", "P": "4 O (1 at 1.49, 2 at 1.53 and 1 at 1.63 Å)", "O1": "2 P at 1.63 Å (123° apart)", "O2 and O3": "1 P at 1.53 Å, 1 Li at 1.94 to 1.95 Å and 1 Co at 1.98 Å", "O4": "1 P at 1.49 Å and 2 Li at 1.89 and 1.93 Å"}, "shortest_distances_of_other_pairs_Å": {"Li–Li": 2.6, "Li–Co": 2.84}, "lowest_mixture_of_other_formulas": [{"formula": "LiCo2P3O10", "space_group": "P2_1/m", "share_of_atoms": 0.667, "formation_energy_eV_per_atom": -2.27, "structure_is_from": "the Materials Project"}, {"formula": "Li3PO4", "space_group": "Pmn2_1", "share_of_atoms": 0.333, "formation_energy_eV_per_atom": -2.662, "structure_is_from": "the Materials Project"}], "energy_above_that_mixture_meV_per_atom": 25}, "notes_on_the_results": {"notes": ["Through its 4 O, Li shares edges with 1 Li and 1 Co, and corners with 4 P. Through its 4 O, Co shares edges with 2 Li, and corners with 4 P. Through its 4 O, P shares corners with 4 Li, 2 Co and 1 P (P–O–P 123°).", "Another structure of this formula, one from the Materials Project in space group P2_1, lies 16 meV per atom below the crystal. That structure has a formation energy of −2.392 eV per atom and 11.4 Å³ per atom, and is listed with 24 atoms in its primitive cell. On its own mesh of k-points, that structure's gap is 3.8 eV in r²SCAN+U (a full calculation may find another magnetic order, and a gap that differs by about 1 eV).", "Occupations of the d shells' natural orbitals, out of 1 for each spin, with U = 2.3 eV on Co: Co, majority 1.00 × 3, 0.99, 0.98 and minority 1.00, 0.97, 0.16, 0.04 × 2.", "The electrons with a U may settle in several states, and this is the lowest that a search found in this cell.", "The band gap is direct, at the zone-boundary point k = (0.5, 0.5, −0.5). The conduction bands are as low at Γ, to within 0.01 eV. Here k is in the reciprocal axes of the conventional cell."]}, "run_times": {"relaxation_and_ground_state": ["The learned potential PET-OMat, first guess at the structure, which DFT may not use (24 atoms): 7 s on 4 vCPUs (AMD EPYC).", "r²SCAN+U single point, 15 runs (spin-polarised): from 7 s (24 atoms, 48 k-points, light settings) to 38 s (24 atoms, 160 k-points) on 16 vCPUs, summing to 5.1 min.", "r²SCAN+U single point, 3 runs (24 atoms, 36 k-points): from 15 s (light settings) to 63 s (spin-polarised) on 4 vCPUs (Intel Xeon), summing to 2.1 min.", "r²SCAN+U search for the lowest filling of the orbitals, 2 runs (24 atoms, 9 k-points, spin-polarised, light settings): 51 s to 4.5 min each on 4 vCPUs (Intel Xeon).", "r²SCAN+U relaxation (24 atoms, 36 k-points, spin-polarised, 7 steps): 34 s on 16 vCPUs (Intel Xeon).", "r²SCAN+U single point with band energies, 2 runs (24 atoms, 160 k-points, spin-polarised): 25 s (bands at 148 k-points) and 73 s (bands at 83 k-points) on 16 vCPUs.", "Together these used 2.4 vCPU-hours."]}}